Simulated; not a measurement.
{"property": "capture of carriers at a defect's level", "host": "β-Si₃N₄", "formula": "Si3N4", "space_group": "P6_3/m", "defect": "N on a site of Si", "symbol": "N_Si", "level": "(+1/0)", "series": ["Capture at the levels of N_Si in β-Si₃N₄", "Capture at the (+1/0) level of N_Si in β-Si₃N₄, alone and with a neighbouring defect", "Capture at the (+1/0) level of defects on a site of Si in β-Si₃N₄", "Capture at the (+1/0) level of N on a cation's site, in several hosts"], "method": "Every value is calculated by DFT, and not measured, in our plane-wave PAW DFT code. Each is under its method's name: the screened hybrid HSE06; DD-r²SCAN, which is r²SCAN with a share of 1/ε∞ = 0.248 of unscreened exact exchange; the middle-range hybrid HISS; or plain r²SCAN, whose gap is too narrow. The cell has 168 sites, on r²SCAN's lattice, with one mean-value k-point and smooth cutoffs centred on 480 eV (HSE06 and HISS) and 510 eV (DD-r²SCAN and r²SCAN). Each charge's start came from a search of many sites, shapes and spins in r²SCAN and HSE06. HSE06 relaxed those starts. To find two states that a downhill path joins, one charge's structure is then given the other charge and relaxed. Each method relaxed both states at those spins, and followed each along the line through the minima, with closed shells kept unpolarised. Lower electronic states were searched for at both minima's structures, and not at the other points. The points take a looser SCF tolerance than the default, which moved a test's energy by under 0.2 meV. Where the carrier leaves its orbital on the defect, the difference of the two curves is extended as a straight line. Levels have Kumagai and Oba's correction (Phys. Rev. B 89, 195205), and count from that method's own band edges. The ions beyond the cell are added, as a second vibration that a point charge displaces, to the relaxation energies, Huang–Rhys factors, light, barriers and cross-sections. Cross-sections follow Alkauskas, Yan and Van de Walle (Phys. Rev. B 90, 075202), on each method's anharmonic curves. All take HSE06's electron–phonon coupling with the bands within 26 meV of the edge, uncorrected for the cell's charge, and a point charge's Sommerfeld factor at HSE06's harmonic mean mass. That analysis is by our own code. There is no spin–orbit coupling, dispersion term, vibrational entropy or narrowing of the gap by vibrations.", "lab_check": {"result": "This kind missed most of the marks that were set before it was compared with measurements. Only its levels passed. The figures are HSE06's, mostly for Si, Ge and GaN, and no gate oxide or silicon nitride was checked.", "levels": "Passed in HSE06 and DD-r²SCAN, and missed in the other two. 55 of 57 were found, and missed by 0.13 eV on average (10% of the gap), and by up to 0.67. DD-r²SCAN's missed by 0.13, HISS's by 0.18 and r²SCAN's by 0.28. Differences within a host missed by 0.14 eV, which is 90% of their mean size, though those over 0.2 eV had the right sign in 93% of pairs. The only three in oxides (Ga₂O₃ and ZnO) were all about 0.4 eV too shallow (34 to 71% of their depth). HSE06's gaps of GaN and AlN are 8% too narrow, and the other hybrids' 5 to 16% too wide. Oxides' gaps may be further off.", "relaxation_energies": "Missed. 20 were too large by 0.17 eV on average (53% of the measured mean), as an offset and not a factor, and the other hybrids' were larger still. In GaN about 0.07 eV of that comes from how the measured ones are defined. Changes within a host were good to 28%, and those over 0.1 eV had the right sign in 96% of pairs. Ten phonon energies were 37% too low, largely as they leave out the ions beyond the cell.", "light": "Missed. All 16 energies were too low, by 0.45 eV on average (17%; DD-r²SCAN's missed by 12% and HISS's by 11%) and by up to 1.3 in ZnO, though changes over 0.2 eV within a host all had the right sign. Ten widths in GaN were within 11% on average, but their order was unreliable.", "cross_sections": "Missed badly. 30 of 44 got a value. The 16 that release under three times their relaxation energy were off by a median factor of 10, and by up to 10⁵. The other 14 were off by a median factor of about 6,000, and by up to 10¹⁰ or more, nearly all too low, as were all 7 at attractive centres.", "barriers": "Missed. The cross-sections' own had a value for only 11, which missed by 0.02 eV on average, or as much as their size. Of the 16 classical barriers on the curves, 8 were under 0.1 eV, and the rest were 0.12 to 2.3 eV. So a high barrier or a small cross-section here doesn't show that the real capture is slow."}, "known_error": "A random sample, of 69 levels of 25 defects, was repeated in HSE06 in a cell about twice as large, at one k-point. In gaps over 2 eV the levels moved by 0.3% of the gap on average, the relaxation energies by 1.5% of their mean and the barriers by 5% of theirs. In narrower gaps those were 1.3%, 7% and 27%, the last mostly in a few cases. Cross-sections typically moved under twofold, but at worst by over 10⁵ (in Ge). By the later, fuller set of those repeats, about one in nine distances between the minima, and one in seven Huang–Rhys factors, moved by 10% or more. Searching 26 crossings in all coordinates changed their barriers by about 20% of their mean, and lowered 5 by over 0.1 eV. In a small cell, VASP's HSE06 repeated 172 sums of the two relaxation energies to 0.3% of their mean in the wider gaps, and to 0.5% in the narrower. In one more it ended in another electronic state, and was 55% higher. A barrier that rests on an extended curve is rough. Searching 47 defects again, with three times the random moves, found a state that was over 0.1 eV lower at 5 of their 154 stable charges (3%), all in oxides.", "definitions": "Q is the mass-weighted distance along the straight line from the higher charge's minimum (x = 0) to the lower's (x = 1). A charge's relaxation energy is its energy at the other's structure above its own minimum. Its phonon energy is from the cell's curvature along Q about that minimum, and its Huang–Rhys factor counts the phonons in its relaxation. A barrier on the curves is the least classical energy at which the two states meet, with the carrier at its band's edge. Tunnelling or a crossing off the line can make a real activation energy far lower, and a repulsive centre's field adds to it. Marcus's is (released − λ)²/4λ, for the mean relaxation energy λ, where the two are within twofold. A capture is inverted if it releases more than the final charge's relaxation energy. Light's energies are vertical ones, between the level and that band's edge. They're given where they lie in the gap and both charges keep the carrier on the defect, and don't show that it glows. A width is at half height, for a Gaussian. It takes one vibration along the line for all those in the cell, and so is narrower than they would give wherever soft and stiff ones both take part. A cross-section is for direct capture by many phonons alone, into one final structure, and is the coefficient over √(3kT/m), with the density-of-states mass. It leaves out capture through excited or hydrogen-like states, other vibrations, Auger capture and light, so a real one can be far larger. The carrier is taken to be in its band, though many oxides trap holes by themselves. A host's atom between the sites, with an empty site beside it, has sometimes just swung aside by about 1 Å, with its bonds whole. A small v is a vacancy.", "notes_with_values_in_HSE06_unless_they_name_another_method": ["Some of these results are doubtful; see the notes after them."], "band_gap_eV": {"HSE06": 5.77, "DD-r²SCAN": 6.95, "HISS": 6.62, "r²SCAN": 4.99}, "level_above_valence_band_eV": {"HSE06": 1.15, "DD-r²SCAN": 1.51, "HISS": 1.55, "r²SCAN": 0.43}, "distance_between_the_minima_u½Å": {"HSE06": 3.17, "DD-r²SCAN": 3.26, "HISS": 3.47, "r²SCAN": 2.96}, "longest_move_of_an_atom_Å": {"HSE06": 0.42, "DD-r²SCAN": 0.43, "HISS": 0.46, "r²SCAN": 0.41}, "part_of_each_relaxation_energy_from_ions_beyond_the_cell_eV": 0.21, "states": [{"charge": 1, "net_spin_μB": 0, "structure_in_HSE06": "One N lies on a 4-fold site of Si, with 4 N at 1.50 to 1.51 Å.", "relaxation_energy_eV": {"HSE06": 1.04, "DD-r²SCAN": 1.11, "HISS": 1.39, "r²SCAN": 0.61}, "phonon_energy_meV": {"HSE06": 60, "DD-r²SCAN": 60, "HISS": 68, "r²SCAN": 46}, "Huang_Rhys_factor": {"HSE06": 16.0, "DD-r²SCAN": 17.0, "HISS": 19.0, "r²SCAN": 10.0}}, {"charge": 0, "net_spin_μB": 1, "structure_in_HSE06": "One N lies 0.40 Å from a 4-fold site of Si, with 3 N at 1.41 to 1.44 Å.", "relaxation_energy_eV": {"HSE06": 2.57, "DD-r²SCAN": 2.78, "HISS": 3.06, "r²SCAN": 2.29}, "phonon_energy_meV": {"HSE06": 39, "DD-r²SCAN": 39, "HISS": 40, "r²SCAN": 42}, "Huang_Rhys_factor": {"HSE06": 62.0, "DD-r²SCAN": 68.0, "HISS": 72.0, "r²SCAN": 51.0}}], "electron_capture": {"reaction": "N_Si(+1) + e⁻ → N_Si(0)", "centre": "attractive", "energy_released_eV": {"HSE06": 4.61, "DD-r²SCAN": 5.44, "HISS": 5.07, "r²SCAN": 4.56}, "barrier_rests_on_an_extended_curve_in": "HISS", "barrier_on_the_curves_eV": {"HSE06": "not found, as the level stops moving", "DD-r²SCAN": "not found, as the level stops moving", "HISS": "0.5 to over 2.5, by where the extension begins", "r²SCAN": "not found, as the level stops moving"}, "emitted_light_eV": {"HSE06": 2.04, "DD-r²SCAN": 2.66, "HISS": 2.02, "r²SCAN": 2.27}, "absorbed_light_that_frees_the_carrier_eV": {"HSE06": 5.65, "DD-r²SCAN": 6.55, "HISS": 6.46}, "no_cross_section": "The curves give none."}, "hole_capture": {"reaction": "N_Si(0) + h⁺ → N_Si(+1)", "centre": "neutral", "energy_released_eV": {"HSE06": 1.15, "DD-r²SCAN": 1.51, "HISS": 1.55, "r²SCAN": 0.43}, "barrier_on_the_curves_eV": {"HSE06": 0.01, "HISS": 0.02, "r²SCAN": 0.03}, "emitted_light_eV": {"HSE06": 0.11, "DD-r²SCAN": 0.4, "HISS": 0.16}, "absorbed_light_that_frees_the_carrier_eV": {"HSE06": 3.72, "DD-r²SCAN": 4.29, "HISS": 4.61, "r²SCAN": 2.72}, "doubts_on_the_cross_section": "The coupling was taken at a minimum beyond the stretch over which the curves follow one orbital, so it may be another orbital's.", "direct_multiphonon_cross_section_at_300_K_cm²": {"HSE06": 1.3e-14, "DD-r²SCAN": 2.5e-15, "HISS": 1.2e-14, "r²SCAN": 1.2e-14}, "its_range_among_the_hybrids_in_decades": 0.7, "in_HSE06": {"coupling_eV_per_u½Å": 0.024, "coupling_taken_at": "N_Si(+1)", "Sommerfeld_factor_at_300_K": 1.0, "coefficient_at_300_K_cm³_per_s": 1.5e-07, "cross_section_cm²": {"150 K": 1.8e-14, "450 K": 1.1e-14}, "its_activation_energy_near_300_K_eV": -0.01}}, "agreement_between_methods": {"the_level_lies": {"in the gap's lower half": "HSE06, DD-r²SCAN, HISS and r²SCAN"}, "the_electron's_capture_is": {"inverted": "HSE06, DD-r²SCAN, HISS and r²SCAN"}, "the_hole's_capture_is": {"inverted": "HSE06, DD-r²SCAN and HISS", "not inverted": "r²SCAN"}, "range_of_λ_among_the_hybrids_as_percent_of_its_mean": 21}, "atoms_in_HSE06": {"orbital_that_takes_the_carrier": "By Löwdin's projections at x = 0.5 and one k-point, which can make like atoms differ, it has 33% on N5 (mostly p), 32% on N1 (mostly p) and 7% on N2 (mostly p), and 1% on the half of the atoms that is furthest from the defect.", "bonds_and_near_distances_that_change_most_Å_from_+1_to_0": ["N5–N1 1.513 → 2.311", "Si2–N5 1.825 → 1.641", "Si1–N5 1.818 → 1.637", "N2–N1 1.502 → 1.406", "N4–N1 1.513 → 1.435", "N3–N1 1.512 → 1.440"], "columns": "atom | place at x = 0, in Å from the defect's middle | move to x = 1, in Å | moments at x = 0 and 1, in μB | Bader charges likewise", "nearest_atoms": ["N1 | 0.00 0.00 0.00 | -0.18 -0.13 -0.31 | 0.00 0.41 | 0.21 0.14", "N2 | -0.15 -1.49 0.00 | -0.07 -0.03 -0.13 | 0.00 0.13 | -1.45 -1.39", "N3 | 0.72 0.45 -1.25 | -0.06 -0.06 -0.11 | 0.00 0.04 | -1.46 -1.47", "N4 | -1.40 0.58 0.00 | -0.04 -0.05 -0.11 | 0.00 0.05 | -1.48 -1.47", "N5 | 0.72 0.45 1.25 | 0.23 0.05 0.35 | 0.00 0.16 | -1.46 -2.17", "Si1 | 0.00 -0.04 2.85 | 0.10 0.06 0.06 | 0.00 0.02 | 3.18 3.19", "Si2 | 2.20 1.51 1.39 | 0.04 0.01 0.13 | 0.00 0.02 | 3.17 3.19", "N6 | 2.13 2.43 2.86 | 0.16 0.08 0.10 | 0.00 0.01 | -2.38 -2.39"]}, "curves_in_HSE06": {"columns": "x | Q in u½Å | the cell's energy in eV above its own minimum, of N_Si(+1) | of N_Si(0). Brackets mark a point that the curve leaves out, as one charge's electrons are changing their state there or before it, and a dash one that wasn't obtained.", "points": ["-0.50 | -1.59 | 2.668 | (5.308)", "-0.43 | -1.36 | 1.663 | (4.289)", "-0.28 | -0.88 | 0.497 | (3.084)", "0.00 | 0.00 | 0.000 | (2.364)", "0.25 | 0.79 | 0.150 | 1.480", "0.50 | 1.58 | 0.378 | 0.567", "0.75 | 2.38 | 0.585 | 0.119", "1.00 | 3.17 | 0.834 | 0.000", "1.26 | 4.00 | 1.217 | 0.118", "1.58 | 5.02 | 1.938 | 0.630", "1.85 | 5.87 | 2.805 | 1.405", "2.15 | 6.80 | (4.060) | 2.588"]}, "host_crystal": {"primitive_cell_Å": ["0.0000 0.0000 -2.9061", "3.8027 -6.5865 0.0000", "-7.6055 0.0000 0.0000"], "supercell_matrix": [[0, 2, 1], [0, 1, -1], [-4, -1, 0]], "nearest_image_Å": 13.2, "means_over_directions_in_r²SCAN": {"optical_permittivity": 4.02, "static_permittivity": 7.75, "mean_longitudinal_optical_phonon_meV": 130}, "masses_of_one_band_and_valley_in_HSE06": {"electron": {"density_of_states": 0.71, "harmonic_mean": 0.47}, "hole": {"density_of_states": 1.0, "harmonic_mean": 0.96}}}, "notes_on_the_results": {"notes_with_values_in_HSE06_unless_they_name_another_method": ["At the other charge's structure N_Si(+1) has a lower electronic state than the one whose values are given: by 0.13 eV in DD-r²SCAN (net spin 0 μB) and 0.16 eV in HISS (net spin 0 μB).", "In HSE06, DD-r²SCAN and r²SCAN the level stops moving along the line before it reaches the conduction band. An excited state, which an extended curve may follow, or other motions could still take it there, so this doesn't show that electrons are captured slowly.", "In HSE06, DD-r²SCAN, HISS and r²SCAN the carrier changes its orbital on the defect between the minima. The curves keep to one orbital, so barriers beyond that change are less sure."]}, "run_times": ["HSE06 relaxation and search for lower electronic states in our DFT code, 3 runs (168 atoms): 15 to 19 s each on one H200.", "HSE06 in our DFT code: both charges' relaxations, the points of both curves, and the searches for lower electronic states (168 atoms): 122 s on one H200.", "HSE06 relaxation of the perfect supercell, and band edges in the primitive cell, in our DFT code (168 atoms): 27 s on one H200.", "HSE06 electron–phonon couplings with the band edges in our DFT code (168 atoms): 92 s on one H200.", "DD-r²SCAN in our DFT code: both charges' relaxations, the points of both curves, and the searches for lower electronic states (168 atoms): 182 s on one H200.", "DD-r²SCAN relaxation of the perfect supercell, and band edges in the primitive cell, in our DFT code (168 atoms): 17 s on one H200.", "HISS in our DFT code: both charges' relaxations, the points of both curves, and the searches for lower electronic states (168 atoms): 285 s on one H200.", "HISS relaxation of the perfect supercell, and band edges in the primitive cell, in our DFT code (168 atoms): 37 s on one H200.", "r²SCAN in our DFT code: both charges' relaxations, the points of both curves, and the searches for lower electronic states (168 atoms): 408 s on 32 vCPUs (AMD EPYC).", "r²SCAN relaxation of the perfect supercell, and band edges in the primitive cell, in our DFT code (168 atoms): 12 s on 32 vCPUs (AMD EPYC)."]}